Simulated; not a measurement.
{"formula": "Y3Pd4Si4", "space_group": "Immm", "property": "electric field gradients and quadrupole couplings", "method": {"name": "r²SCAN", "program": "our DFT code", "known_error": "In our tests on 74 crystals, 83 quadrupole couplings of various elements lay typically 10% from the measured ones, and within 25% four times in five, though small ones can be far off."}, "notes": ["The gradients are for atoms at rest. Vzz is the tensor's principal value of largest size. A coupling is the size of eQVzz/h, for the isotope's tabulated quadrupole moment Q (Stone, IAEA, INDC(NDS)-0833, 2021). A site's number counts its element's sites in the structure's order."], "caution": "Some of these results are doubtful; see the notes after them.", "structure": {"cell": {"a": 4.02, "b": 4.179, "c": 24.313}, "sites": [["Y", "2a", 0, 0, 0], ["Y", "4j", 0.5, 0, 0.3541], ["Pd", "4i", 0, 0, 0.2497], ["Pd", "4j", 0.5, 0, 0.0964], ["Si", "4i", 0, 0, 0.4516], ["Si", "4j", 0.5, 0, 0.1942]], "relaxed_in": "r²SCAN", "starting_structure": "a calculated one from the Alexandria database"}, "values": {"sites": {"Y1": {"Vzz_1e21_V_per_m2": 2.45, "asymmetry": 0.25}, "Y2": {"Vzz_1e21_V_per_m2": -1.57, "asymmetry": 0.71}, "Pd1": {"Vzz_1e21_V_per_m2": -0.96, "asymmetry": 0.87, "Vzz_axis": "along b", "isotope": "105Pd", "quadrupole_coupling_size_MHz": 15.4, "highest_NQR_line_MHz": 4.16}, "Pd2": {"Vzz_1e21_V_per_m2": 12.7, "asymmetry": 0.37, "Vzz_axis": "along a", "isotope": "105Pd", "quadrupole_coupling_size_MHz": 202, "highest_NQR_line_MHz": 59.1}, "Si1": {"Vzz_1e21_V_per_m2": -2.09, "asymmetry": 0.07}, "Si2": {"Vzz_1e21_V_per_m2": -0.77, "asymmetry": 0.65}}}, "ground_state": {"method": "r²SCAN", "program": "our DFT code", "energy_above_hull_meV_per_atom": 19, "magnetic_order": "none"}, "notes_on_the_results": {"notes": ["At Pd1, a coarser mesh of k-points changes the gradient by 19%.", "By Löwdin's projections, Pd1's d orbitals hold 9.25 electrons, and dxy + dx²−y² − (dxz + dyz)/2 − dz² is −0.01, with z along the axis of Vzz; Pd2's d orbitals hold 9.27 electrons, and dxy + dx²−y² − (dxz + dyz)/2 − dz² is −0.12, with z along the axis of Vzz. These counts move charge from anions to cations, so they compare only between sites with like neighbours, and to about 0.03 electron. A positive imbalance makes Vzz more positive, but uneven p orbitals, which aren't counted, often outweigh it.", "The gradient at Pd1 and Pd2 is what is left of large parts that cancel. In our repeats of gradients over 0.3 × 10²¹ V/m² that passed our other checks, our DFT code's and VASP's sizes differed by over a quarter at 3 of 36 sites of Pd and 12 of 55 of Pt.", "At Y1, Y2, Si1 and Si2, a coarser mesh of k-points may change the gradient by up to a quarter, or by 0.04 × 10²¹ V/m² where it is small.", "Where the asymmetry is near 1, Vzz's sign and axis say little."]}, "run_times": {"this_property": ["Our DFT code, r²SCAN single point with electric field gradients (11 atoms, 960 k-points): 15 s on 16 vCPUs (AMD EPYC).", "Our DFT code, r²SCAN single point with electric field gradients (11 atoms, 480 k-points): 27 s on 4 vCPUs (AMD EPYC).", "Our DFT code, r²SCAN single point (11 atoms, 480 k-points): 40 s on 4 vCPUs (AMD EPYC).", "Together these used 8.5 vCPU-minutes."]}}